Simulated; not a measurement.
{"formula": "LaMg2Al9", "space_group": "R-3m", "property": "surface energy and work function", "of": {"face": "(1 0 -1 1)", "terminations": ["Mg, with Al at 0.30 Å beneath it as cut", "Al, with 2 Al at 0.37 Å, Al at 0.78 Å and 2 Al at 1.19 Å beneath it as cut"]}, "method": {"name": "r²SCAN on a slab", "program": "dft", "known_error": "In our r²SCAN tests, work functions were 0.2 eV too low on average and up to 0.7 (37 faces of 16 crystals), and five elements' mean surface energies within 21% of measurement; compounds' are untested."}, "notes": ["The surface stress is rough: in our test on one face of a metal, it went from 0.8 to 1.9 N/m with the mesh and the thickness.", "The cut breaks 18.4 Mg–Al (3.14 to 3.25 Å), 16.4 Al–Al (2.68 to 3.19 Å), 14.3 La–Al (3.19 to 3.54 Å) and 2.0 Mg–Mg (3.40 Å) bonds per nm², for the two new faces together.", "The slab's two sides differ, so its energy and stress are their means, and any pair of numbers is in the order of the terminations.", "The slab is bare and stoichiometric. A learned potential (PET-OMat) chose its cut and starting positions, from which r²SCAN relaxed it, with its middle held. A reconstruction may have been missed, and no other thickness was tried."], "values": {"mean_surface_energy_J_per_m2": 0.93, "work_function_eV": [3.46, 4.37], "mean_tensile_surface_stress_averaged_over_directions_N_per_m": 1.5, "outer_atoms_move_out_from_slab_middle_A": [{"Mg": -0.34}, {"Al": 0.1}]}, "structure": {"cell": {"a": 5.53, "c": 26.062}, "sites": [["La", "3a", 0, 0, 0], ["Mg", "6c", 0, 0, 0.1443], ["Al", "3b", 0, 0, 0.5], ["Al", "6c", 0, 0, 0.3349], ["Al", "18h", 0.1644, 0.8356, 0.2487]], "relaxed_in": "r²SCAN", "starting_structure": "a calculated one from the Alexandria database", "slab": {"atoms": 36, "thickness_A": 14.1, "surface_cell": {"a": 5.53, "b": 9.26, "gamma": 107.4}}}, "ground_state": {"method": "r²SCAN", "program": "dft", "energy_above_hull_meV_per_atom": 22, "magnetic_order": "none"}, "notes_on_the_results": {"notes": ["Another cut of this face gives 0.95 J/m²."]}, "run_times": {"this_property": ["The learned potential PET-OMat, first guess at the structure, which DFT may not use (12 atoms): 6 s on 4 vCPUs (AMD EPYC).", "The learned potential PET-OMat, screening and relaxations of candidate slabs, 4 runs (at most 112 atoms): from 36 s (1 face) to 4.9 min (12 faces) on 16 vCPUs, summing to 7.8 min.", "r²SCAN relaxation in a fixed cell, 6 runs (cell with vacuum): from 10 s (24 atoms, 49 k-points, 4 steps) to 89 s (72 atoms, 16 k-points, 5 steps) on 16 vCPUs, summing to 3.9 min.", "r²SCAN single point, 11 runs: from 12 s (12 atoms, 840 k-points) to 77 s (48 atoms, 60 k-points, cell with vacuum) on 16 vCPUs, summing to 6.1 min.", "Together these used 4.8 vCPU-hours.", "These runs were for 6 cuts of its faces together."]}}